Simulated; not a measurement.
{"formula": "Zr2CoAs", "space_group": "P2_1/m", "property": "plasma frequency and Fermi velocity", "method": {"name": "r²SCAN", "program": "The DFT code and BoltzTraP2 26.3.1", "known_error": "In our tests on 28 metals, its plasma frequencies missed the measured ones by 13% in the median and were mostly too high, most of all in the magnets Fe and FeSn, at 1.7 and 2.6 times the measured."}, "notes": ["BoltzTraP2 interpolated the bands from 2994 irreducible k-points. The sums over the Fermi surface are at 300 K, without spin–orbit coupling, averaged over magnetic domains. The plasma frequency is Drude's, unscreened. All electrons are taken to have one mean free path λ, which isn't calculated. Correlations that make electrons heavier are left out.", "These are the figures of the magnetic order that is given, and can change much with that order.", "The remaining notes are on the crystal's structure and ground state.", "r²SCAN puts the magnetic metals Cr, Fe and Co too low in energy beside many of their compounds, so one that has been made can seem unstable, most of all where that element is among its competing phases.", "r²SCAN can give a metal moments that are too large, or that the real one lacks, and can choose the wrong order."], "values": {"plasma_frequency_eV": 2.27, "rms_fermi_velocity_1e5_m_per_s": 2.44, "resistivity_times_mean_free_path_1e-16_ohm_m2": 24.9, "lowest_plasma_frequency_eV": 2.06, "highest_plasma_frequency_eV": 2.47, "resistivity_times_mean_free_path_along_best_axis_1e-16_ohm_m2": 21.5, "resistivity_times_mean_free_path_along_worst_axis_1e-16_ohm_m2": 29.6}, "structure": {"cell": {"a": 5.346, "b": 3.709, "c": 7.59, "beta": 109.58}, "sites": [["Zr", "2e", 0.1948, 0.25, 0.415], ["Zr", "2e", 0.7332, 0.25, 0.9397], ["Co", "2e", 0.1271, 0.25, 0.7906], ["As", "2e", 0.6313, 0.25, 0.2902]], "relaxed_in": "r²SCAN", "starting_structure": "a calculated one, made by putting other elements into a structure from the Materials Project or the Crystallography Open Database and relaxing it with the learned potential PET-OMat"}, "ground_state": {"method": "r²SCAN", "program": "dft", "energy_above_hull_meV_per_atom": 22, "magnetic_order": "antiferromagnetic"}, "notes_on_the_results": {"notes": ["The plasma frequency is 2.47 eV at 13° from [101], 2.25 along b and 2.06 at 7° from [10−1], with a root mean square of 2.27. On their own k-mesh, these sums have 0.59 states per eV and atom at the Fermi level.", "The resistivity times λ is 21.5 × 10⁻¹⁶ Ω m² at 19° from [101], 25.0 along b and 29.6 at 2° from [10−1], with a harmonic mean of 24.9."]}, "run_times": {"this_property": ["r²SCAN single point with band energies, 14 runs (16 atoms, 336 k-points, spin-polarised): from 73 s (bands at 350 k-points) to 2.3 min (bands at 499 k-points) on 16 vCPUs (AMD EPYC), summing to 24 min.", "BoltzTraP2, band interpolation and Boltzmann transport, 4 runs (16 atoms): from 6 s (16 bands, 148 irreducible k-points) to 69 s (18 bands, 2,994 irreducible k-points) on 4 vCPUs (AMD EPYC), summing to 94 s.", "Together these used 6.5 vCPU-hours."]}}